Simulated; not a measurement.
{"title": "Co-reactant's ligand exchange, on α-cristobalite SiO₂(101) with 4.9 single silanols per nm²: first AlMe₂(OiPr) monomer binds at O–H and loses Me as CH₄; and in this step H₂O replaces the grafted group's OiPr with OH, releasing iPrOH", "sort": "co-reactant's ligand exchange", "process": "Steps of this sort occur in a co-reactant's half-cycle of atomic layer deposition. These molecules and this surface are one of many combinations that were calculated for comparison, and need not be a working process.", "equation": "O–AlMe(OiPr)* + H₂O → O–AlMe(OH)* + iPrOH", "notation": "A star marks what is bound to the surface. The atoms before a grafted atom count the surface's hydrogens that its ligands have taken, and it may be bonded to more. Me is methyl and OiPr is isopropoxo.", "surface": "α-cristobalite SiO₂(101) with 4.9 single silanols per nm², carrying the product of O–H* + AlMe₂(OiPr) → O–AlMe(OiPr)* + CH₄. Its Al atom is bonded to one O and one OH of the face's own", "molecules": ["AlMe₂(OiPr), isopropoxodimethylaluminium (DMAI)", "H₂O, water", "iPrOH, isopropanol"], "series": [{"series": "on α-cristobalite SiO₂(101) with 4.9 single silanols per nm²: first AlMe₂L binds at O–H and loses Me as CH₄; and in this step H₂O replaces the grafted group's L with OH, releasing HL", "what_changes": "the ligand L", "here": "OiPr"}, {"series": "on α-cristobalite SiO₂(101) with 4.9 single silanols per nm²: first AlMe₂(OiPr) monomer binds at O–H and loses Me as CH₄; and in this step H₂O replaces the grafted group's L with OH, releasing HL", "what_changes": "which ligand L reacts", "here": "OiPr"}, {"series": "on α-cristobalite SiO₂(101) with 4.9 single silanols per nm²: first AlMe₂(OiPr) monomer binds at O–H and loses Me as CH₄; and in this step HY replaces the grafted group's OiPr with Y, releasing iPrOH", "what_changes": "the molecule HY", "here": "H₂O"}], "method": {"slab": "The slab was cut from the bulk crystal, with two sheets of tetrahedra. Its lowest layers are held at the bulk's places, and their cut bonds are capped with H. Its top was annealed with the learned potential PET-MAD-S 1.6, and r²SCAN+rVV10 then chose among several forms. The cell has r²SCAN+rVV10's own lattice constants. For this record DFT relaxed all but the 40 held atoms of the slab's 127 (AlSi₃₂C₄H₂₅O₆₅), in a periodic cell of 12.86 by 12.86 Å at 99° (1.63 nm²) that is 25 Å high. Any DFT that went into making the slab beforehand, as for its lattice constants, was done in our DFT code, another plane-wave PAW code.", "dft": "Plane-wave PAW DFT in VASP 6.6.1, with a cutoff of 500 eV, the Γ point alone, Gaussian smearing of 0.01 eV and a dipole correction. Each gas is one molecule in a box, at the same cutoff. The PAW datasets are VASP's Al, C_GW_new, H_GW, O_GW_new and Si, whose projectors are applied in real space on slabs. Structures were converged on r²SCAN+rVV10's own forces, to 0.03 eV/Å unless a doubt says otherwise, by our optimiser, in which a learned potential only chooses the next point. Each energy is then a single point from a fresh start, with its total moment held at a whole number. Where a closed shell on a slab had orbitals that polarise easily, or a narrow gap, a start with opposed moments was tried too, and a triplet if that won, if the gap was narrow or, in r²SCAN+rVV10, if one atom had filled and empty levels close together. A molecule with a small gap was tried at other total moments. Other methods began from r²SCAN+rVV10's moments, and on a slab kept an open shell's total. The lowest state is given, and that search can miss a lower one. The values in HSE06-D3(BJ), rev-vdW-DF2 and RPBE are such single points on r²SCAN+rVV10's structures, and not those methods' own minima or saddles. RPBE has no dispersion term, so can put a state that dispersion binds, as it does a large adsorbed molecule, far too high. Short launches in RPBE start each run, seed its spins, and print the charges of r²SCAN+rVV10's orbitals, which they then hold still. Their energies and forces, of which VASP can warn, aren't used.", "search": "Paths were searched with the potential PET-MAD (PET-MAD-S 1.6, learned from r²SCAN without spin), with D3(BJ) added. From 3 choices of reacting atoms it relaxed 204 poses with the bonds half made, tried to climb from 20 of them to saddles, and drove the bonds from 20 other starts, and found 32 paths, repeats included. The choices were of these sorts: at the grafted Al, with the molecule's hydrogen going straight to the OiPr; at the grafted Al, with the molecule's proton passed on by an OH bonded to one Si; at the grafted Al, with the molecule's proton passed on by an OH bonded to one Al and one Si. A second learned potential made 141 further searches for saddles and relaxed 200 poses of the adsorbed gas. 7 of the lowest paths were then tried in DFT. The record gives one that runs downhill from the gas if there is one, and otherwise the lowest, preferring those without side reactions. Each saddle has a negative curvature in DFT, and was followed down on both sides. A lower path, or another reaction altogether, may exist. Any barrier between the gas and the path's start wasn't searched for in DFT.", "clusters": "A value “on a cluster” is the slab's in HSE06-D3(BJ), plus the named method's less HSE06-D3(BJ)'s on C4H17AlO4Si, which is cut from each structure around the reacting atoms, with H on its 4 cut bonds. A gas is its own cluster. Those runs are PySCF's, all-electron and scalar-relativistic (X2C), with density fitting and no counterpoise correction. The functionals are in x2c-TZVPPall with added diffuse functions, and the VV10 and rVV10 terms are evaluated on densities that were converged without them. CCSD(T) is on restricted Hartree–Fock orbitals in x2c-TZVPPall, with a frozen core, and without the empty natural orbitals that MP2 and HSE06 hardly fill. MP2 adds those orbitals and the step to x2c-QZVPPall with diffuse functions, without extrapolating. Whatever the cluster leaves out, such as most of a molecule's binding by dispersion, stays the hybrid's. As a test of the cut, the change from r²SCAN+rVV10 to HSE06-D3(BJ) in the barrier differs by 0.04 eV between cluster and slab, or 14% of that value. In six other cases, ωB97M-V's values on a cluster lay a mean 0.07 eV (6%) from its values on the whole slab in our DFT code, mostly binding more, and 0.19 eV (25%) for one adsorption.", "zero_point_terms": "They are harmonic, from the vibrations of 15 atoms at and around the reacting bonds, with all the others held. Each is for r²SCAN+rVV10's own states, and needn't suit a method whose value is between others. None is given for a value whose free molecule isn't wholly among those atoms. DFT's are from central differences of 0.03 Å, which soften the turning of an X–H, so that a free H₂'s or HF's reads up to about 200i cm⁻¹. "}, "known_errors": ["This sort of step missed our check against measurements. Against 4 measured apparent activation energies, of silanes with silica's OH and of water with Al–CH₃, with zero-point terms added, r²SCAN+rVV10 was off by 0.27 eV on average (31% of their mean size), and too low in 2. On the same structures the error was 0.26 eV (30%) in HSE06-D3(BJ), 0.28 eV (33%) in rev-vdW-DF2, 0.48 eV (56%) in RPBE. Of 5 differences over 0.3 eV between those cases, r²SCAN+rVV10 had the right sign in 3, and was off by 0.45 eV (55%) on average. One reference was measured in supercritical CO₂, and one is our slope through two measured rates. No barrier of a metal precursor, or on a nitride, was checked. As a rough test of energies, one molecule's ligand exchanges in r²SCAN+rVV10 released this share of a whole cycle's measured heat, which includes the film's condensation: 72% for Al₂O₃. These checks, and any counts of repeated searches, are from calculations in our DFT code, another code. On our DFT code's structures for 81 cases, VASP's barriers and energies differed from that code's by a mean 0.016 eV in r²SCAN+rVV10 (1.4% of their mean size), by 0.009 eV or less in HSE06-D3(BJ) and RPBE (under 1%), and by 0.031 eV in rev-vdW-DF2 (3%). In the 38 quickest of 64 cases that were repeated whole, r²SCAN+rVV10's values differed by a median 0.013 eV (1%). But three of those searches ended with another path or site, and had values up to fourfold, or 1.5 eV, apart.", "In 97 random steps of this kind, searched with one potential, a second search with twice the tries found a path more than 0.1 eV lower, or one with no barrier, in 16, where barriers averaged 0.9 eV. Three slower ones hadn't ended, and neither search can find a mechanism that wasn't among its routes.", "In our DFT code, a finer k-mesh moved barriers and reaction energies by under 0.01 eV on average (under 1%), and by 0.17 eV at most.", "Energies are electronic ones, extrapolated to no smearing, with no zero-point, thermal or entropy terms and no spin–orbit coupling. They hold for this slab and coverage, and the slab's size wasn't varied for this case."], "reacting_bonds": {"site_and_mechanism": "at the grafted Al, with the molecule's proton passed on by an OH bonded to one Al and one Si", "bonds_to_form": ["Al112–O128", "H129–O105", "H102–O120"], "bonds_to_break": ["O128–H129", "O105–H102"], "bonds_free_to_break_or_stay": ["Al112–O120"]}, "outcome": "One saddle was found on the path. The path's largest rise is from the adsorbed complex to the products apart.", "values": [{"quantity": "barrier", "definition": "The energy of the saddle less that of the adsorbed complex. The path itself starts 0.11 eV above the latter, and no barrier between those two was calculated.", "eV": {"r²SCAN+rVV10": 0.29, "CCSD(T) on a cluster": 0.46, "HSE06-D3(BJ)": 0.32, "rev-vdW-DF2": 0.26, "RPBE": 0.33, "ωB97M-V on a cluster": 0.46}, "agreement": "The slab's 3 methods with dispersion span 0.06 eV, or 21% of r²SCAN+rVV10's value.", "zero_point_term_to_add_eV": {"r²SCAN+rVV10": -0.13}}, {"quantity": "saddle's energy from the gas", "definition": "The energy of the saddle less that of the reactants apart. It's negative where the saddle lies below the gas's level.", "eV": {"r²SCAN+rVV10": -0.75, "CCSD(T) on a cluster": -0.49, "HSE06-D3(BJ)": -0.65, "rev-vdW-DF2": -0.66, "RPBE": -0.36, "ωB97M-V on a cluster": -0.51}, "agreement": "The slab's 3 methods with dispersion agree on the sign, and span 0.10 eV, or 13% of r²SCAN+rVV10's value. RPBE, without dispersion, has the same sign as r²SCAN+rVV10.", "zero_point_term_to_add_eV": {"r²SCAN+rVV10": -0.02}}, {"quantity": "reverse barrier", "definition": "The energy of the saddle less that of the path's end.", "eV": {"r²SCAN+rVV10": 0.08, "CCSD(T) on a cluster": 0.19, "HSE06-D3(BJ)": 0.11, "rev-vdW-DF2": 0.06, "RPBE": 0.14, "ωB97M-V on a cluster": 0.18}, "agreement": "The slab's 3 methods with dispersion span 0.05 eV.", "zero_point_term_to_add_eV": {"r²SCAN+rVV10": -0.12}}, {"quantity": "largest rise", "definition": "Each method's own largest rise from one state to a later one, between the reactants and the products, among the states that it calculated. In r²SCAN+rVV10 it's from the adsorbed complex to the products apart.", "eV": {"r²SCAN+rVV10": 1.56, "CCSD(T) on a cluster": 1.5, "HSE06-D3(BJ)": 1.51, "rev-vdW-DF2": 1.47, "RPBE": 0.82, "ωB97M-V on a cluster": 1.51}, "agreement": "The slab's 3 methods with dispersion span 0.09 eV, or 6% of r²SCAN+rVV10's value."}, {"quantity": "adsorption energy", "definition": "The energy of the adsorbed complex less that of the reactants apart. It's negative where the gas binds. The value includes a change of the surface's own, in which O105–Al112 parted. Only places near the reacting sites were searched.", "eV": {"r²SCAN+rVV10": -1.04, "CCSD(T) on a cluster": -0.95, "HSE06-D3(BJ)": -0.97, "rev-vdW-DF2": -0.92, "RPBE": -0.69, "ωB97M-V on a cluster": -0.97}, "agreement": "The slab's 3 methods with dispersion agree on the sign, and span 0.12 eV, or 12% of r²SCAN+rVV10's value. RPBE, without dispersion, has the same sign as r²SCAN+rVV10.", "zero_point_term_to_add_eV": {"r²SCAN+rVV10": 0.11}}, {"quantity": "reaction energy", "definition": "The energy of the products apart less that of the reactants apart. It's negative where the step releases energy. The surface after was relaxed from this path's end, and may not be in its lowest form.", "eV": {"r²SCAN+rVV10": 0.52, "CCSD(T) on a cluster": 0.56, "HSE06-D3(BJ)": 0.54, "rev-vdW-DF2": 0.55, "RPBE": 0.13, "ωB97M-V on a cluster": 0.54}, "agreement": "The slab's 3 methods with dispersion agree on the sign, and span 0.03 eV, or 6% of r²SCAN+rVV10's value. RPBE, without dispersion, has the same sign as r²SCAN+rVV10."}, {"quantity": "reaction energy to the lowest product found", "definition": "The same equation's energy, to the lowest product of a separate search over sites and conformers, which a learned potential proposed and DFT relaxed. No path to that product was calculated. This case's series take this value. Its route or site, before it relaxed: at the grafted Al, with the molecule's proton passed on by an OH bonded to one Si. In it O106 is bonded to H129 and Si82; Al112 is bonded to O98, O128, C113 and O105; O128 is bonded to H130 and Al112; H129 is bonded to O106.", "eV": {"r²SCAN+rVV10": 0.15, "HSE06-D3(BJ)": 0.18, "rev-vdW-DF2": 0.16, "RPBE": -0.2}, "agreement": "The slab's 3 methods with dispersion agree on the sign, and span 0.03 eV, or 20% of r²SCAN+rVV10's value. RPBE, without dispersion, has the opposite sign to r²SCAN+rVV10."}, {"quantity": "reaction energy before anything leaves", "definition": "The energy of the path's end less that of the reactants apart.", "eV": {"r²SCAN+rVV10": -0.83, "CCSD(T) on a cluster": -0.68, "HSE06-D3(BJ)": -0.76, "rev-vdW-DF2": -0.72, "RPBE": -0.5, "ωB97M-V on a cluster": -0.7}, "agreement": "The slab's 3 methods with dispersion agree on the sign, and span 0.11 eV, or 13% of r²SCAN+rVV10's value. RPBE, without dispersion, has the same sign as r²SCAN+rVV10.", "zero_point_term_to_add_eV": {"r²SCAN+rVV10": 0.1}}, {"quantity": "desorption energy of what leaves", "definition": "The energy of the products apart less that of the path's end. It includes the surface's relaxation afterwards, and no barrier to it was searched for.", "eV": {"r²SCAN+rVV10": 1.36, "CCSD(T) on a cluster": 1.23, "HSE06-D3(BJ)": 1.3, "rev-vdW-DF2": 1.27, "RPBE": 0.63, "ωB97M-V on a cluster": 1.24}, "agreement": "The slab's 3 methods with dispersion agree on the sign, and span 0.09 eV, or 7% of r²SCAN+rVV10's value. RPBE, without dispersion, has the same sign as r²SCAN+rVV10."}], "rate_constants": {"about": "log₁₀ of rates in s⁻¹ over one saddle at one site, by harmonic transition-state theory. Each takes its method's energies, and r²SCAN+rVV10's quantum vibrations of the atoms that the zero-point terms cover, with those under 50 cm⁻¹ raised to that. The spread is that of the methods with dispersion. It isn't the whole error, since tunnelling, other paths, anharmonic motion and the other atoms' entropy are left out. None is given where a barrier is too low for the theory, or from a molecule that the method binds by under 3kT. They haven't been checked against measurements, and aren't rates of growth or etching.", "tables": [{"of": "From the adsorbed complex over the saddle. The molecule can desorb instead, so this doesn't rank gases by how readily they react. The products lie above this saddle, so the whole step can be far slower.", "rates": [{"celsius": 100, "log10_per_second": {"r²SCAN+rVV10": 9.9, "CCSD(T) on a cluster": 7.6, "HSE06-D3(BJ)": 9.4, "rev-vdW-DF2": 10.3, "RPBE": 9.4, "ωB97M-V on a cluster": 7.6}, "spread_in_decades": 2.7}, {"celsius": 200, "log10_per_second": {"r²SCAN+rVV10": 10.3, "CCSD(T) on a cluster": 8.5, "HSE06-D3(BJ)": 9.9, "rev-vdW-DF2": 10.6, "RPBE": 9.9, "ωB97M-V on a cluster": 8.5}, "spread_in_decades": 2.1}, {"celsius": 300, "log10_per_second": {"r²SCAN+rVV10": 10.5, "CCSD(T) on a cluster": 9.1, "HSE06-D3(BJ)": 10.2, "rev-vdW-DF2": 10.8, "RPBE": 10.2, "ωB97M-V on a cluster": 9.0}, "spread_in_decades": 1.8}, {"celsius": 400, "log10_per_second": {"r²SCAN+rVV10": 10.7, "CCSD(T) on a cluster": 9.4, "HSE06-D3(BJ)": 10.4, "rev-vdW-DF2": 10.9, "RPBE": 10.4, "ωB97M-V on a cluster": 9.4}, "spread_in_decades": 1.5}]}, {"of": "Backwards from the path's end over the saddle. The molecule can desorb instead, so this doesn't rank gases by how readily they react.", "rates": [{"celsius": 100, "log10_per_second": {"r²SCAN+rVV10": null, "CCSD(T) on a cluster": 11.7, "HSE06-D3(BJ)": null, "rev-vdW-DF2": null, "RPBE": null, "ωB97M-V on a cluster": 11.7}}, {"celsius": 200, "log10_per_second": {"r²SCAN+rVV10": null, "CCSD(T) on a cluster": 11.9, "HSE06-D3(BJ)": null, "rev-vdW-DF2": null, "RPBE": null, "ωB97M-V on a cluster": 11.9}}, {"celsius": 300, "log10_per_second": {"r²SCAN+rVV10": null, "CCSD(T) on a cluster": 12.0, "HSE06-D3(BJ)": null, "rev-vdW-DF2": null, "RPBE": null, "ωB97M-V on a cluster": 12.1}}, {"celsius": 400, "log10_per_second": {"r²SCAN+rVV10": null, "CCSD(T) on a cluster": 12.1, "HSE06-D3(BJ)": null, "rev-vdW-DF2": null, "RPBE": null, "ωB97M-V on a cluster": 12.1}}]}]}, "notes": ["HSE06-D3(BJ)'s exact exchange is on VASP's coarser grid (PRECFOCK = Fast). "], "states": {"about": "All of these are r²SCAN+rVV10's, unless a key names another method. An atom's number is its place in the cell, and a bonded neighbour is any atom within about 1.3 times the sum of the covalent radii, which at a saddle can be a mere contact. Energies count from the surface before the step, with any arriving gas far away. An imaginary wavenumber is from DFT's curvature along a direction that the optimiser's model gave, so its size is roughly a lower limit. Stiff vibrations are the harmonic ones above 1300 cm⁻¹, of the atoms around the reacting bonds alone. A slab's gap and edges are those of the whole thin slab at its k-points, surface states and underside included, so they aren't the material's own. Where a molecule has no bound empty level, its LUMO is a state of its box. The dipole is the whole cell's, and is positive where its positive end is on top. Bader's charges are from VASP's smooth valence density, in basins that critic2 found, and in tests lay up to 0.23 e from those of our DFT code (about 6% of Si's, and 10% of H's). ", "in_order": [{"state": "the surface before the step", "is": "a minimum", "lengths_Å": {"H102–O120": 3.7, "O105–H102": 0.97, "Al112–O120": 1.74}, "stiff_vibrations_per_cm": [1363, 1441, 1446, 2950, 3002, 3075, 3083, 3616], "bonded_neighbours_Å": {"H102": "O105 0.97", "O105": "H102 0.97, Si81 1.69, Al112 1.98", "Al112": "O98 1.73, O120 1.74, O105 1.98, C113 1.94", "O120": "C118 1.43, Al112 1.74"}, "bader_charges_e": {"H102": 0.7, "O105": -1.53, "Al112": 2.42, "O120": -1.36}, "gap_eV": {"r²SCAN+rVV10": 5.28, "HSE06-D3(BJ)": 6.22}, "band_edges_from_the_vacuum_eV": {"r²SCAN+rVV10": {"highest_filled": -6.75, "lowest_empty": -1.47}, "HSE06-D3(BJ)": {"highest_filled": -7.5, "lowest_empty": -1.28}}, "dipole_e_Å": 0.03}, {"state": "the arriving gas", "is": "a molecule of H₂O", "lengths_Å": {"O128–H129": 0.96}, "stiff_vibrations_per_cm": [1629, 3778, 3882], "bonded_neighbours_Å": {"O128": "H129 0.96, H130 0.96", "H129": "O128 0.96"}, "bader_charges_e": {"O128": -1.25, "H129": 0.62}, "homo_lumo_gap_eV": {"r²SCAN+rVV10": 7.19, "HSE06-D3(BJ)": 7.95}}, {"state": "the adsorbed complex", "is": "a minimum off the path, the lowest that was found with the gas whole, which may lie at another site", "energy_eV": -1.04, "lengths_Å": {"O128–H129": 0.99, "O128–Al112": 1.89, "H129–O106": 1.74}, "bonded_neighbours_Å": {"O106": "H109 1.00, Si82 1.62", "Al112": "O98 1.71, O120 1.79, O128 1.89, C113 1.94", "O128": "H130 0.99, H129 0.99, Al112 1.89", "H129": "O128 0.99"}, "bader_charges_e": {"O106": -1.52, "Al112": 2.42, "O128": -1.43, "H129": 0.71, "sum over the atoms from the gas": -0.03}, "gap_eV": {"r²SCAN+rVV10": 5.62, "HSE06-D3(BJ)": 6.47}, "dipole_e_Å": 0.26, "other_bonds_since_the_reactants": "O105–Al112 parted"}, {"state": "the path's start", "is": "a minimum", "energy_eV": -0.93, "lengths_Å": {"Al112–O128": 1.89, "H129–O105": 1.58, "H102–O120": 1.64, "O128–H129": 1.01, "O105–H102": 1.01, "Al112–O120": 1.78}, "other_bonds_since_the_reactants": "O105–Al112 parted"}, {"state": "the saddle", "is": "a saddle", "energy_eV": -0.75, "lengths_Å": {"Al112–O128": 1.82, "H129–O105": 1.26, "H102–O120": 1.13, "O128–H129": 1.15, "O105–H102": 1.32, "Al112–O120": 1.87}, "angles_deg": {"H129–O128–Al112": 106, "O120–Al112–O128": 94, "O128–H129–O105": 161, "H102–O105–H129": 85, "O105–H102–O120": 164, "Al112–O120–H102": 101}, "imaginary_wavenumber_per_cm": 525, "bonded_neighbours_Å": {"H102": "O120 1.13", "O105": "Si81 1.61", "Al112": "O98 1.72, O128 1.82, O120 1.87, C113 1.93", "O120": "H102 1.13, C118 1.47, Al112 1.87", "O128": "H130 0.97, H129 1.15, Al112 1.82", "H129": "O128 1.15"}, "bader_charges_e": {"H102": 0.65, "O105": -1.48, "Al112": 2.42, "O120": -1.31, "O128": -1.45, "H129": 0.67}, "gap_eV": {"r²SCAN+rVV10": 5.92, "HSE06-D3(BJ)": 6.77}, "dipole_e_Å": 0.4, "other_bonds_since_the_reactants": "O105–Al112 parted"}, {"state": "the path's end", "is": "a minimum", "energy_eV": -0.83, "lengths_Å": {"Al112–O128": 1.75, "H129–O105": 1.03, "H102–O120": 1.01, "O128–H129": 1.49, "O105–H102": 1.63, "Al112–O120": 1.92}, "bonded_neighbours_Å": {"H102": "O120 1.01", "O105": "H129 1.03, Si81 1.62", "Al112": "O98 1.73, O128 1.75, O120 1.92, C113 1.94", "O120": "H102 1.01, C118 1.48, Al112 1.92", "O128": "H130 0.96, Al112 1.75", "H129": "O105 1.03"}, "bader_charges_e": {"H102": 0.67, "O105": -1.51, "Al112": 2.42, "O120": -1.3, "O128": -1.48, "H129": 0.7}, "gap_eV": {"r²SCAN+rVV10": 5.73, "HSE06-D3(BJ)": 6.58}, "dipole_e_Å": 0.39, "other_bonds_since_the_reactants": "O105–Al112 parted"}, {"state": "the surface after the step", "is": "a minimum", "lengths_Å": {"Al112–O128": 1.71, "H129–O105": 0.97, "O128–H129": 2.37}, "stiff_vibrations_per_cm": [1460, 1462, 2991, 3061, 3075, 3673, 3874], "bonded_neighbours_Å": {"O105": "H129 0.97, Si81 1.67, Al112 1.99", "Al112": "O128 1.71, O98 1.74, O105 1.99, C113 1.95", "O128": "H130 0.96, Al112 1.71", "H129": "O105 0.97"}, "bader_charges_e": {"O105": -1.52, "Al112": 2.42, "O128": -1.46, "H129": 0.69}, "gap_eV": {"r²SCAN+rVV10": 5.51, "HSE06-D3(BJ)": 6.48}, "band_edges_from_the_vacuum_eV": {"r²SCAN+rVV10": {"highest_filled": -7.33, "lowest_empty": -1.82}, "HSE06-D3(BJ)": {"highest_filled": -8.12, "lowest_empty": -1.64}}, "dipole_e_Å": -0.3}, {"state": "the leaving gas", "is": "a molecule of C₃H₈O", "lengths_Å": {"H102–O120": 0.96}, "stiff_vibrations_per_cm": [1330, 1384, 2950, 3779], "bonded_neighbours_Å": {"H102": "O120 0.96", "O120": "H102 0.96, C118 1.43"}, "bader_charges_e": {"H102": 0.59, "O120": -1.15}, "homo_lumo_gap_eV": {"r²SCAN+rVV10": 6.27, "HSE06-D3(BJ)": 6.89}}]}, "structures": {"about": "Positions in Å of the reacting groups and the atoms that hold them, with the vacuum along +z. The slab is periodic in its plane, so two bonded atoms may be printed a cell apart. The minima and saddles are r²SCAN+rVV10's.", "the path's start": "Si81 5.12 12.37 12.80; O98 1.21 11.15 13.85; H102 4.10 12.35 14.77; O105 4.85 11.85 14.32; Al112 1.89 11.10 15.43; C113 0.81 10.39 16.88; C117 1.88 13.84 17.53; C118 3.10 13.37 16.76; C119 4.01 14.52 16.37; O120 2.70 12.68 15.55; H121 2.18 14.34 18.45; H122 1.22 13.01 17.78; H123 1.31 14.56 16.93; H124 3.66 12.65 17.39; H125 4.90 14.17 15.85; H126 3.48 15.22 15.72; H127 4.34 15.06 17.26; O128 3.42 10.00 15.28; H129 4.16 10.54 14.85; H130 3.48 9.11 14.89", "the saddle": "Si81 5.10 12.36 12.83; O98 1.26 11.15 13.88; H102 3.83 12.44 14.93; O105 4.85 11.85 14.33; Al112 2.03 11.00 15.41; C113 0.97 10.48 16.95; C117 2.01 13.88 17.41; C118 3.27 13.41 16.71; C119 4.16 14.55 16.27; O120 2.88 12.65 15.51; H121 2.29 14.42 18.32; H122 1.37 13.05 17.70; H123 1.45 14.56 16.77; H124 3.83 12.72 17.35; H125 5.05 14.18 15.75; H126 3.61 15.22 15.59; H127 4.48 15.13 17.13; O128 3.56 10.05 15.20; H129 4.31 10.78 14.72; H130 3.72 9.18 14.82", "the path's end": "Si81 5.11 12.35 12.81; O98 1.24 11.18 13.87; H102 3.65 12.57 15.03; O105 4.94 11.86 14.34; Al112 1.98 10.95 15.42; C113 0.83 10.56 16.94; C117 1.89 13.92 17.43; C118 3.16 13.44 16.78; C119 4.09 14.56 16.36; O120 2.79 12.69 15.56; H121 2.15 14.44 18.36; H122 1.23 13.10 17.68; H123 1.37 14.63 16.78; H124 3.69 12.72 17.43; H125 4.99 14.17 15.88; H126 3.57 15.24 15.68; H127 4.40 15.13 17.24; O128 3.49 10.07 15.28; H129 4.48 10.99 14.64; H130 3.65 9.19 14.92"}, "run_times": ["search for the lowest product with the learned potential PET-MAD and D3(BJ), 2 runs (130 to 132 atoms): 480 to 1,055 s each on 16 vCPUs (AMD EPYC).", "first guesses at the step's saddles with the learned potential PET-MAD and D3(BJ), 2 runs (130 to 132 atoms): 555 to 682 s each on 16 vCPUs (AMD EPYC, Intel Xeon).", "relaxations with a learned potential, and not DFT, 3 runs (118 to 130 atoms): 22 to 62 s each on one shared H100.", "checks of the proposed structures with the learned potential PET-MAD and D3(BJ), 3 runs (130 to 132 atoms): 47 to 424 s each on 8 vCPUs (AMD EPYC, Intel Xeon).", "search for the step's paths with the learned potential PET-MAD and D3(BJ) (130 atoms): 6,432 s on 16 vCPUs (AMD EPYC).", "searches for saddles and their ends with a learned potential, and not DFT, 3 runs (130 atoms): 17 to 289 s each on one shared H100.", "single points of a molecule or a capped cluster in HSE06-D3(BJ), ωB97M-V, r²SCAN+rVV10, in a triple-zeta basis, in PySCF, 7 runs (3 to 27 atoms): 15 to 195 s each on 8 vCPUs (AMD EPYC).", "CCSD(T) of a molecule or a capped cluster in a triple-zeta basis, with MP2 in a quadruple-zeta one, in PySCF, 4 runs (24 to 27 atoms): 757 to 3,665 s each on 16 vCPUs (AMD EPYC).", "CCSD(T) of a molecule or a capped cluster in a triple-zeta basis, with MP2 in a quadruple-zeta one, in PySCF, 3 runs (3 to 15 atoms): 9 to 114 s each on 8 vCPUs (AMD EPYC)."]}